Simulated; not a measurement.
{"formula": "Ba2YOsO6", "space_group": "Fm-3m", "property": "refractive index and optical absorption", "method": {"name": "r²SCAN by independent particles, moved to HSE06's gap, without excitons, local fields, phonons or spin–orbit coupling", "program": "dft", "known_error": "We have no test on magnets, and in our tests on 54 other crystals with direct gaps over 1.2 eV, it missed the refractive index measured below the gap by 3% on average."}, "notes": ["Spin–orbit coupling, which is left out, may change the gap and this spectrum.", "The onsets share the error of HSE06's gap. In our one test on a magnet of a 4d or 5d metal HSE06's gap was about 2 eV wider than the measured one, and in 44 magnetic insulators of 3d metals it missed by 0.7 eV on average.", "The remaining notes are on the crystal's structure and ground state.", "The magnetic orders were compared without spin–orbit coupling, which is strong on Os, and can change which is lowest.", "r²SCAN can choose the wrong magnetic order, or give one to a crystal that really has none."], "caution": "Some of these results are doubtful; see the notes after them.", "values": {"refractive_index_at_long_wavelengths": 2.21, "electronic_permittivity": 4.88, "refractive_index_at_589_nm": 2.37, "abbe_number": null, "onset_of_direct_absorption_at_1_per_μm_eV": 2.79, "onset_above_band_gap_eV": 0.89, "onset_of_direct_absorption_at_10_per_μm_eV": 2.88, "direct_absorption_at_589_nm_per_μm": 0, "efficiency_of_an_ideal_solar_cell_0.5_μm_thick_by_direct_absorption_percent": 6.2}, "structure": {"cell": {"a": 8.372}, "sites": [["Ba", "8c", 0.25, 0.25, 0.25], ["Y", "4a", 0, 0, 0], ["Os", "4b", 0.5, 0.5, 0.5], ["O", "24e", 0.2653, 0, 0]], "relaxed_in": "r²SCAN", "starting_structure": "a calculated one from the Materials Project"}, "ground_state": {"method": "r²SCAN", "program": "dft", "energy_above_hull_meV_per_atom": 0, "magnetic_order": "antiferromagnetic"}, "notes_on_the_results": {"notes": ["Every transition is moved up by 1.17 eV, which makes the least direct gap 2.17 eV, as in HSE06. The band gap in HSE06 is 1.90 eV, and without phonons nothing is absorbed between the two.", "The transition across r²SCAN's least direct gap is weak: its Kane energy 2|p|²/m is 0.03 eV, as a mean over polarisations. That is summed over the 2 transitions within about 0.03 eV of the lowest. The first transition at that point whose mean Kane energy is 1 eV or more lies 2.71 eV higher.", "Direct absorption that is under 1 per μm, but can still matter in a thick piece, begins at the least direct gap of 2.17 eV.", "The polarisations' onsets lie close together: their spread, from where one reaches 1 per μm to where all do, is 0.07 eV.", "Up to 9 eV, the mean ε₂, smoothed, has peaks of 6.7 at 3.0 eV, 6.4 at 5.2 eV, 1.9 at 6.6 eV and 7.4 at 8.3 eV.", "The mean index rises by 0.2264 from 656 to 486 nm, for an Abbe number of 6.0, which doesn't count, since the crystal absorbs at or near those wavelengths.", "Sunlight (AM1.5G) offers 17.0 mA/cm² above the band gap of 1.90 eV, of which a film 500 nm thick on a mirror, with no reflection at its front, absorbs 4.3 by direct transitions. With only the radiative loss of a perfect absorber with that gap, a film's efficiency would be 6.2%. That is as uncertain as the absorption near the edge.", "The shift exceeds the gap that it corrects, so the strength of the absorption near the edge is uncertain. Where that absorption is strong, the index is uncertain too, even at long wavelengths. In a magnet one shift for all transitions is crude, and those within an ion's own shell, which colour many such crystals, are missing. Its magnetic order, with its orbitals, has less symmetry than the given structure, and so adds to any difference between polarisations. Domains, or warmth, would average that part out. If p, d or f levels of Os form a band edge, spin–orbit coupling mixes them, which can brighten a weak or forbidden transition, though not one that parity forbids.", "The order of its spins splits polarisations that the given structure makes alike, so the spread of the onsets is unsure, and the birefringence may owe something to that order.", "The remaining notes are on the crystal's structure and ground state.", "Without a U, the gap in r²SCAN of a compound with moments on an open d shell can be several times too narrow."]}, "run_times": {"this_property": ["HSE06 single point (20 atoms, 32 k-points, spin-polarised): 23 s on 16 vCPUs (AMD EPYC).", "r²SCAN single point with independent-particle optics, 2 runs (20 atoms, 150 k-points, spin-polarised): 17 s (1 k-point for the optics, 67 empty bands) and 5.5 min (102 empty bands) on 16 vCPUs (AMD EPYC).", "Together these used 98 vCPU-minutes."]}}